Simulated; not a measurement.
{"formula": "Zn2SeS", "space_group": "P-4m2", "property": "point defect", "of": {"defect": "Se on Zn's site"}, "method": {"name": "DD-RSH-CAM supercell at one k-point, with the atoms held where r²SCAN left them after a search in PBEsol, and corrected for its size", "program": "VASP 6.6.1, with our DFT code for the band gap and the permittivities, and pydefect 0.10.1 for the correction", "known_error": "This sort of defect wasn't checked systematically, but donors' levels deeper than 0.1 eV were 0.4 eV from measured ones on average, and anion vacancies' 0.2 eV."}, "notes": ["Only the nearest neighbours are listed, so longer bonds may be left out.", "The remaining notes are on the crystal's structure and ground state.", "The gap in r²SCAN is typically 20 to 30% too narrow, by our tests."], "structure": {"cell": {"a": 3.909, "c": 5.527}, "sites": [["Zn", "2g", 0, 0.5, 0.2629], ["Se", "1a", 0, 0, 0], ["S", "1c", 0.5, 0.5, 0.5]], "relaxed_in": "r²SCAN", "starting_structure": "a calculated one from the Materials Project"}, "values": {"host_band_gap_eV": 3.38, "stable_charges": [2, 1, 0, -2], "further_charges_may_be_stable": true, "transition_levels": [{"charges": "+2/+1", "above_valence_band_eV": 0.47, "below_conduction_band_eV": 2.91}, {"charges": "+1/0", "above_valence_band_eV": 0.89, "below_conduction_band_eV": 2.49}, {"charges": "0/-2", "above_valence_band_eV": 2.44, "below_conduction_band_eV": 0.94}]}, "ground_state": {"method": "r²SCAN", "program": "our DFT code", "energy_above_hull_meV_per_atom": 10, "magnetic_order": "none"}, "notes_on_the_results": {"notes": ["Charges from +4 to −2 were calculated, in a supercell of 48 atoms whose images lie 10.3 Å apart. There, at one mean-value k-point, away from Γ, VASP relaxed 27 defect structures with PBEsol, and then, with r²SCAN, the best at each charge that the defect held. A relaxation stops, often at its first step in the second functional, once it is predicted to gain under 4 meV more in the first or 8 meV in the second, and that gain is counted. One that runs out of steps may have up to 50 meV left. The size correction (after Kumagai and Oba) uses a static permittivity of 9.0.", "VASP then ran DD-RSH-CAM on five of the defect's structures and on the perfect cell, with the atoms held. Those are the states that were stable in r²SCAN or might become so, and the hybrid hasn't tested any other charge. The valence-band top is the perfect cell's highest level, moved by r²SCAN's step from its k-point to the true top, and the gap of 3.4 eV is DD-RSH-CAM's by our DFT code. DD-RSH-CAM's share of exact exchange falls from 100% at short range to 17% at long range, which is the inverse of the crystal's electronic permittivity, and is half way between at 0.4 Å.", "As the Fermi level rises through the gap, the defect's charge goes from +2 to +1, then 0, then −2. (+2/+1) lies 0.47 eV above the valence-band top and 2.91 eV below the conduction-band bottom. (+1/0) lies 0.89 eV above the valence-band top and 2.49 eV below the conduction-band bottom. (0/−2) lies 2.44 eV above the valence-band top and 0.94 eV below the conduction-band bottom. It takes more than one electron at once, but there the charge −1 lies 0.00 eV higher, so near that a negative U isn't shown.", "Counting from the valence-band top, the study from r²SCAN's energies, in HSE06's gap of 2.8 eV, has (+2/+1) at 0.18 eV; (+1/0) at 0.62 eV; (0/−1) at 2.01 eV; (−1/−2) at 2.02 eV. That puts (+2/+1) 2.58 eV, (+1/0) 2.14 eV, (0/−1) 0.75 eV and (−1/−2) 0.73 eV below HSE06's conduction-band bottom.", "At a charge of +2, it has 2 Se at 2.49 Å and 2 S at 2.54 Å, where Zn had 2 S at 2.35 Å and 2 Se at 2.44 Å. At a charge of +1, with one unpaired electron and 77% of the atoms' spin on one Se and one S, it has 2 S at 2.48 to 3.00 Å and 2 Se at 2.50 Å, where Zn had 2 S at 2.35 Å and 2 Se at 2.44 Å, and lies 0.5 Å off the site. At a charge of 0, it has 2 Se at 2.50 Å and 1 S at 2.49 Å, where Zn had 2 S at 2.35 Å and 2 Se at 2.44 Å (of which 1 S is now 3.34 Å away), and lies 0.8 Å off the site. At a charge of −2, it has 1 S at 2.29 Å, 1 Zn at 2.42 Å and 1 Se at 2.83 Å, where Zn had 2 S at 2.35 Å and 2 Se at 2.44 Å (of which 1 Se is now 3.40 Å away and 1 S is now 3.43 Å away), and lies 1.5 Å off the site, and one S atom has moved 1.1 Å away from the defect's site."]}, "run_times": {"this_property": ["Our DFT code, r²SCAN DFPT permittivity and Born charges with their ground state (4 atoms, 245 k-points, further k-points of its own for the field's response): 27 s on 4 vCPUs (AMD EPYC).", "Our DFT code, RPA@r²SCAN dielectric matrix at one q-point with its ground state (4 atoms, 4 k-points, 758 empty bands, 150 eV screening cutoff): 7 s on 4 vCPUs (AMD EPYC).", "Our DFT code, DD-RSH-CAM single point (4 atoms, 108 k-points): 12 s on 16 vCPUs (Intel Xeon).", "Our DFT code, r²SCAN single point (4 atoms, 96 k-points): 10 s on 4 vCPUs (AMD EPYC 7R43).", "Our DFT code, HSE06 single point (4 atoms, 108 k-points): 9 s on 16 vCPUs (Intel Xeon).", "Our DFT code, r²SCAN single point with band energies (4 atoms, 216 k-points, bands at 4 k-points): 4 s on 4 vCPUs (AMD EPYC 9R45).", "Our DFT code, r²SCAN DFPT Γ-point phonons, permittivity and Born charges with their ground state (4 atoms, 245 k-points, further k-points of its own for the field's response): 20 s on 4 vCPUs (AMD EPYC 9R45).", "pydefect, finite-size charge corrections, 29 runs: 2 to 3 s each on 4 vCPUs, summing to 65 s.", "Its runs, timed or not, include those on the perfect crystal, and the semilocal search for the defect's structures."]}}